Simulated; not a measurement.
{"formula": "K2MgWO2(PO4)2", "space_group": "P4_12_12", "property": "spin–orbit splittings at the band edges", "method": {"name": "r²SCAN with spin–orbit coupling", "program": "dft", "known_error": "In our tests on 11 semiconductors with no atom heavier than tellurium, r²SCAN's split-off energies were typically 5% under the measured ones (in Carrier and Wei, arXiv:cond-mat/0403409), while its gaps are usually too narrow, and its spin splittings have had only one test against measurement (Sakano et al., arXiv:1205.3005)."}, "notes": ["The bands, and so the gap, were made self-consistent with spin–orbit coupling, with no atom moved.", "Coordinates of k are in the reciprocal axes of the conventional cell.", "The remaining notes are on the crystal's structure and ground state.", "In a wide-gap oxide of Ti, V, Nb, Ta, Mo or W, the gap in r²SCAN is typically 0 to 15% below the measured edge of absorption, by our tests."], "structure": {"cell": {"a": 9.192, "c": 10.761}, "sites": [["K", "8b", 0.0009, 0.2869, 0.0427], ["Mg", "4a", 0.3632, 0.3632, 0], ["W", "4a", 0.8879, 0.8879, 0], ["P", "8b", 0.1708, 0.3235, 0.747], ["O", "8b", 0.0023, 0.9549, 0.1183], ["O", "8b", 0.0085, 0.3142, 0.7674], ["O", "8b", 0.0132, 0.7166, 0.9728], ["O", "8b", 0.2206, 0.2421, 0.6281], ["O", "8b", 0.2356, 0.7565, 0.1071]], "relaxed_in": "r²SCAN", "starting_structure": "a calculated one from the Materials Cloud three-dimensional crystals database, as copied in the data set Massive Atomic Diversity"}, "values": {"r²SCAN_gap_without_the_coupling_eV": 3.75, "r²SCAN_gap_with_the_coupling_eV": 3.66, "valence_top_at": "Γ", "conduction_bottom_at": "near k = (0.33, 0, 0)", "valence_spin_splitting_meV": 0, "valence_spin_splitting_coefficient_α_eV_Å": "under 0.05", "conduction_spin_splitting_meV": 24, "conduction_spin_splitting_coefficient_α_eV_Å": 0.12}, "ground_state": {"method": "r²SCAN", "program": "dft", "energy_above_hull_meV_per_atom": 0, "magnetic_order": "none"}, "notes_on_the_results": {"notes": ["Without the coupling, neither edge is a threefold level that lies clear of the other bands, so no split-off energy is given.", "Spins at the valence edge: the band's two branches lie within 1 meV of each other. Near Γ they have no splitting that is linear in k, or one with a coefficient under 0.05 eV Å. The fit gives about 0.011, which is too small to be resolved here.", "Spins at the conduction edge: the band's two branches lie 24 meV apart. The edge lies 0.114 Å⁻¹ from X, where time reversal makes them meet, and 5.9 meV lower than the band there. Near X they part by 2αk, with a linear coefficient α of 0.12 eV Å along [1 0 0] and next to nothing across it. The spins keep mostly to one axis, along [1 0 0]. Their component along it makes up 100% of their squared length, with each direction of k weighted by its splitting squared. The points that are equivalent to it, or nearly, have other axes, and over them all the share is 50%. Rashba's pattern makes up 0% of the spins' squared length, with the same weights."]}, "run_times": {"this_property": ["r²SCAN+SOC single point with band energies (64 atoms, 3×3×3 k-mesh, with a search for the band edges over many further k-points): 12 min on 16 vCPUs (Intel Xeon)."]}}